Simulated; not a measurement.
{"formula": "Cu2InAlTe4", "space_group": "I-4", "property": "point defect", "of": {"defect": "Mg on Al's site"}, "method": {"name": "HSE06 supercell at one k-point, with the atoms held where r²SCAN+rVV10 left them after a search in PBEsol, and corrected for its size", "program": "VASP 6.6.1, with our DFT code for the band gap and the permittivities, and pydefect 0.10.1 for the correction", "known_error": "Only two deep acceptors' levels were checked, which were 0.06 and 0.13 eV deeper than measured."}, "notes": ["Charges from +1 to −1 were calculated, in a supercell of 48 atoms whose images lie 11.4 Å apart. There, at one mean-value k-point, away from Γ, VASP relaxed six defect structures with PBEsol, and then, with r²SCAN+rVV10, the best at each charge that the defect held. A relaxation stops, often at its first step in the second functional, once it is predicted to gain under 4 meV more in the first or 8 meV in the second, and that gain is counted. One that runs out of steps may have up to 50 meV left. The size correction (after Kumagai and Oba) uses a static permittivity of 11.6 to 11.9 by axis.", "Only the nearest neighbours are listed, so longer bonds may be left out.", "A shallow level's depth isn't the hybrid's own, since the model takes its mass and permittivity from the study in r²SCAN.", "The remaining notes are on the crystal's structure and ground state.", "r²SCAN+rVV10 puts Cu's and Ag's filled d levels too high, so such a compound's gap is typically 0.6 to 1.1 eV too narrow, and can close.", "With spin–orbit coupling a gap in r²SCAN+rVV10 is usually too narrow, so it needn't be nearer the real one than the gap without."], "caution": "Some of these results are doubtful; see the notes after them.", "structure": {"cell": {"a": 6.106, "c": 12.182}, "sites": [["Cu", "2a", 0, 0, 0], ["Cu", "2c", 0, 0.5, 0.25], ["In", "2b", 0, 0, 0.5], ["Al", "2d", 0, 0.5, 0.75], ["Te", "8g", 0.2286, 0.2372, 0.1303]], "relaxed_in": "r²SCAN+rVV10", "starting_structure": "a calculated one, made by putting other elements into a structure from the Materials Project or the Crystallography Open Database and relaxing it with the learned potential PET-OMat"}, "values": {"host_band_gap_eV": 1.55, "stable_charges": [0, -1], "transition_levels": [{"charges": "0/-1", "above_valence_band_eV": 0.05, "below_conduction_band_eV": 1.5, "kind": "shallow acceptor"}]}, "ground_state": {"method": "r²SCAN+rVV10", "program": "our DFT code", "energy_above_hull_meV_per_atom": 2, "magnetic_order": "none"}, "notes_on_the_results": {"notes": ["VASP then ran HSE06 on two of the defect's structures and on the perfect cell, with the atoms held. Those are the states that were stable in r²SCAN or might become so, and the hybrid hasn't tested any other charge. The valence-band top is the perfect cell's highest level, moved by r²SCAN's step from its k-point to the true top, and the gap of 1.5 eV is HSE06's by our DFT code. These values leave out spin–orbit coupling, which narrows the ground state's gap by 0.18 eV.", "As the Fermi level rises through the gap, the defect's charge goes from 0 to −1. (0/−1) is shallow: no deeper state of its hole was found, and a hydrogen-like model with a calculated band mass of 0.51 free-electron masses binds it by roughly 0.051 eV. No positive state was found to be stable in the gap.", "Counting from the valence-band top, the study from r²SCAN+rVV10's energies, in the same gap, has (0/−1) shallow, about 0.051 eV from the valence-band top by a hydrogen-like model.", "At a charge of −1, it has 4 Te at 2.74 Å, where Al had 4 Te at 2.64 Å.", "In HSE06 some of the charge is in a band at a charge of 0, so that state is left out.", "These further numbers aren't settled. A state at a charge of 0 isn't counted, since some of the charge is in a band. If it is counted, then by HSE06's own states, at 0 and −1, (0/−1) lies 0.17 eV above the valence-band top. The energy of so spread a hole depends on the cell. At its one k-point, the perfect crystal's highest filled level lies 0.12 eV below the valence-band top, and the hole gains up to 0.10 eV by exchange with itself."]}, "run_times": {"this_property": ["Our DFT code, r²SCAN single point, 2 runs (8 atoms): 8 s (4×4×4 k-mesh) and 15 s (200 k-points) on 4 vCPUs (AMD EPYC).", "Our DFT code, r²SCAN single point with band energies, 3 runs (8 atoms): from 12 s (4×4×4 k-mesh, bands at 23 k-points) to 22 s (4×4×4 k-mesh, bands at 62 k-points) on 4 vCPUs (AMD EPYC), summing to 46 s.", "Our DFT code, HSE06 single point with band energies (8 atoms, 75 k-points, bands at 2 k-points): 67 s on 16 vCPUs (AMD EPYC).", "Our DFT code, r²SCAN DFPT Γ-point phonons, permittivity and Born charges with their ground state (8 atoms, 5×5×5 k-mesh, 7×7×7 k-mesh for the density and further k-points of its own for the field's response): 89 s on 16 vCPUs (AMD EPYC).", "pydefect, finite-size charge corrections, 6 runs: 2 to 3 s each on 4 vCPUs, summing to 14 s.", "Its runs, timed or not, include those on the perfect crystal, and the semilocal search for the defect's structures."]}}